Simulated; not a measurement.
{"formula": "Sc2NpO6", "space_group": "P4_2/mnm", "property": "relaxed structure and formation energy", "method": {"name": "r²SCAN+U (U = 1 eV on Np)", "program": "dft", "known_error": "On 18 oxides and halides of Np and Pu in our tests, each left out of the fit of its elements' energies, it missed measured formation enthalpies by 0.04 eV per atom on average, but, partly against estimated enthalpies, it put some halides 0.05 to 0.27 too low."}, "notes": ["A learned potential took the relaxation's first steps, and DFT finished it. No distortion of lower symmetry was looked for, except any that an order of spins or orbitals brings, so the crystal may be unstable against one.", "The values with spin–orbit coupling rest on a further run, with no atom moved and the spins started along c. All the others leave it out.", "The hull is built from a list of measured and predicted phases of these elements, in the same method. Most of those were relaxed by a learned potential and then loosely by DFT, which in a few left the potential's cell as it was.", "The energies of the metals with a U, and of O₂, F₂ and Cl₂, each have a shift that is fitted to measured formation enthalpies.", "A label such as O1 counts that element's sites, in the structure's order.", "The formation energy is relative to hcp Sc (ferromagnetic in r²SCAN, unlike the real metal; the moments lower that metal by about 40 meV per Sc atom), Np's fitted energy and O₂'s fitted energy.", "Our list of phases has no other structure of this formula, so none was compared.", "The moments on neptunium are the spins alone, without the orbital moment, which opposes the spin and is usually as large or larger. The real moments on neptunium, and their order, may be quite different, or they may vanish.", "Neptunium has no stable isotope, so this crystal is radioactive.", "Its gap is called direct or indirect in the zone of the magnetic cell, which is twice as large as the crystal's primitive cell and folds its bands.", "The formation energy isn't corrected for spin–orbit coupling.", "In our tests on NpO₂ and PuO₂, the gap in r²SCAN+U was 0.9 to 1.4 eV too narrow (against the measured gaps in McCleskey et al., J. Appl. Phys. 113, 013515, 2013).", "With spin–orbit coupling a gap in r²SCAN+U is usually too narrow, so it needn't be nearer the real one than the gap without.", "r²SCAN+U can choose the wrong magnetic order, or give one to a crystal that really has none."], "caution": "Some of these results are doubtful; see the notes after them.", "values": {"formation_energy_eV_per_atom": -3.494, "energy_above_hull_meV_per_atom": 0, "band_gap_eV": 2.65, "gap_is_direct": false, "least_direct_gap_eV": 2.67, "density_g_per_cm3": 6.11, "volume_Å3_per_atom": 12.76, "magnetic_order": "antiferromagnetic", "kind_of_order_is_decided_in_this_method": true, "net_moment_μB_per_formula_unit": 0.0, "band_gap_with_spin_orbit_eV": 2.41, "dimensions_of_bonding": 3, "is_polar": false, "nearest_neighbours_Å": {"Np–O": 2.06, "Sc–O": 2.09}, "neighbours": {"Sc": "6 O (2 at 2.09, 2 at 2.12 and 2 at 2.13 Å) [ScO₆ octahedron, angles 76 to 102°]", "Np": "6 O (4 at 2.06 and 2 at 2.09 Å) [NpO₆ octahedron, angles 79 to 101°]", "O1": "1 Np at 2.09 Å and 2 Sc at 2.09 Å", "O2": "1 Np at 2.06 Å and 2 Sc at 2.12 and 2.13 Å"}, "shortest_distances_of_other_pairs_Å": {"Sc–Sc": 3.21, "Sc–Np": 3.27}, "lowest_mixture_of_other_formulas": [{"formula": "Sc6NpO12", "space_group": "R-3", "share_of_atoms": 0.704, "formation_energy_eV_per_atom": -3.733, "structure_is_from": "Alexandria"}, {"formula": "NpO3", "space_group": "I4/mcm", "share_of_atoms": 0.296, "formation_energy_eV_per_atom": -2.846, "structure_is_by_analogy": true}], "energy_above_that_mixture_meV_per_atom": -24}, "structure": {"cell": {"a": 4.855, "c": 9.746}, "sites": [["Sc", "4e", 0, 0, 0.3354], ["Np", "2a", 0, 0, 0], ["O", "4f", 0.3038, 0.3038, 0], ["O", "8j", 0.3093, 0.3093, 0.3369]], "relaxed_in": "r²SCAN+U (U = 1 eV on Np)", "before_relaxation": {"source": "a calculated one from the Alexandria database", "space_group": "P4_2/mnm", "cell": {"a": 4.899, "c": 9.797}, "sites": [["Sc", "4e", 0, 0, 0.3355], ["Np", "2a", 0, 0, 0], ["O", "4f", 0.3032, 0.3032, 0], ["O", "8j", 0.3095, 0.3095, 0.3372]]}}, "notes_on_the_results": {"notes": ["Through its 6 O, Sc shares edges with 1 Sc and 1 Np, and corners with 4 Sc (Sc–O–Sc 128°) and 4 Np. Through its 6 O, Np shares edges with 2 Sc, and corners with 8 Sc.", "The relaxed crystal is itself among the listed phases, one from Alexandria.", "Occupations of the f shells' natural orbitals, out of 1 for each spin, with U = 1 eV on Np: Np, majority 1.00, 0.38, 0.36, 0.34, 0.15, 0.12, 0.11 and minority 0.29, 0.25 × 2, 0.14, 0.11 × 2, 0.01. These 5f orbitals are found without spin–orbit coupling, which would mix them, so the real states are combinations of them.", "The electrons with a U may settle in several states, and this is the lowest that a search found in this cell.", "Its band edges weren't searched for again with spin–orbit coupling, so its gap with that may be too wide."]}, "run_times": {"relaxation_and_ground_state": ["The learned potential PET-OMat, first guess at the structure, which DFT may not use (18 atoms): 7 s on 4 vCPUs (Intel Xeon).", "r²SCAN+U single point, 9 runs: from 16 s (18 atoms, 75 k-points, light settings) to 3.0 min (36 atoms, 32 k-points, spin-polarised, light settings) on 4 vCPUs (Intel Xeon), summing to 9.1 min.", "r²SCAN+U single point, 6 runs (spin-polarised): from 16 s (36 atoms, 32 k-points, light settings) to 2.0 min (36 atoms, 96 k-points) on 16 vCPUs, summing to 5.8 min.", "r²SCAN+U search for the lowest filling of the orbitals, 2 runs (spin-polarised, light settings): 36 s (18 atoms, 18 k-points) and 38 s (36 atoms, 12 k-points) on 4 vCPUs (Intel Xeon).", "r²SCAN+U relaxation (18 atoms, 75 k-points, spin-polarised, 7 steps): 26 s on 16 vCPUs (AMD EPYC).", "r²SCAN+U single point with band energies, 4 runs (36 atoms, spin-polarised): from 76 s (12 k-points, bands at 13 k-points) to 2.5 min (96 k-points, bands at 17 k-points) on 16 vCPUs, summing to 7.8 min.", "r²SCAN+U+SOC single point with band energies (36 atoms, 12 k-points, bands at 13 k-points): 3.2 min on 16 vCPUs (AMD EPYC).", "Together these used 5.3 vCPU-hours."]}}